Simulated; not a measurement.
{"formula": "Hf2Ru3Sb2", "space_group": "R3m", "property": "surface energy and band edges", "of": {"face": "(0 1 -1 2)", "terminations": ["half a plane of Ru, with 2 Hf at 0.90 Å beneath it as cut", "half a plane of Ru, with 2 Sb at 0.92 Å beneath it as cut"]}, "method": {"name": "r²SCAN on a slab, with HSE06 for the band edges that are marked so", "program": "dft", "known_error": "In our tests on ten faces, ionisation energies were on average 0.4 eV off in HSE06 and 0.8 in r²SCAN, and up to 1.1 and 1.7 too low (MgO), and seven faces' affinities 0.3 and 0.4 eV off on average, and up to 0.9 and 1.2; the surface energy is untested."}, "notes": ["The band edges given are the crystal's own.", "The surface stress is rough: in our test on one face of a metal, it went from 0.8 to 1.9 N/m with the mesh and the thickness.", "The cut leaves half of one plane on each side, and a face that ends in a whole plane can have very different values.", "The slab's two sides differ, so its energy and stress are their means, and any pair of numbers is in the order of the terminations.", "The slab is bare and stoichiometric. A learned potential (PET-OMat) chose its cut and starting positions, from which r²SCAN relaxed it, with its middle held. A reconstruction may have been missed.", "The values leave out spin–orbit coupling."], "caution": "Some of these results are doubtful; see the notes after them.", "values": {"mean_surface_energy_J_per_m2": 2.04, "ionisation_energy_eV": [3.56, 4.4], "electron_affinity_eV": [2.85, 3.69], "ionisation_energy_hse06_eV": [3.58, 4.51], "electron_affinity_hse06_eV": [2.49, 3.43], "work_function_eV": [3.72, 4.55], "mean_tensile_surface_stress_averaged_over_directions_N_per_m": 1.7, "outer_atoms_move_out_from_slab_middle_A": [{"Ru": -0.28}, {"Ru": -0.34}]}, "structure": {"cell": {"a": 4.481, "c": 21.853}, "sites": [["Hf", "3a", 0, 0, 0], ["Hf", "3a", 0, 0, 0.4928], ["Ru", "3a", 0, 0, 0.1245], ["Ru", "3a", 0, 0, 0.6189], ["Ru", "3a", 0, 0, 0.8731], ["Sb", "3a", 0, 0, 0.2517], ["Sb", "3a", 0, 0, 0.7433]], "relaxed_in": "r²SCAN", "starting_structure": "a calculated one from the Open Quantum Materials Database", "slab": {"atoms": 84, "thickness_A": 21.9, "surface_cell": {"a": 7.73, "b": 8.96, "gamma": 90.0}}}, "ground_state": {"method": "r²SCAN", "program": "dft", "energy_above_hull_meV_per_atom": 0, "magnetic_order": "none"}, "notes_on_the_results": {"notes": ["The slab has no gap, because its faces have states of their own or charge passes between them. Moments or a larger reconstruction could open a gap and lower the energy.", "In the slab's middle the Fermi level lies 0.2 eV under the crystal's gap. In a thick crystal, charge would pass between the face and the inside and bend the bands, so the ionisation energy and the affinity may be too low by about as much.", "The band edges in HSE06 rest on its gap for the crystal, of 1.09 eV. In our tests on eight semiconductors of Ru or Ir, HSE06's gaps were 0.3 eV wider than measured on average, and r²SCAN's were the nearer in six.", "HSE06 was run on a mesh that is coarse for a slab with no gap, so its band edges are less sure.", "The cut breaks 17.3 Hf–Sb (3.08 to 3.28 Å), 11.5 Hf–Ru (2.70 to 2.79 Å) and 11.5 Ru–Sb (2.69 to 2.84 Å) bonds per nm², besides 8.7 Ru–Ru (3.11 to 3.15 Å) contacts, for the two new faces together.", "Another cut of this face gives 1.99 J/m², as the mean of its two sides.", "The remaining notes are on the crystal's structure and ground state.", "Without spin–orbit coupling, a narrow gap in r²SCAN of a compound of Sb, Te, Hg or Tl can be too wide as well as too narrow."]}, "run_times": {"this_property": ["The learned potential PET-OMat, first guess at the structure, which DFT may not use (7 atoms): 12 s on 4 vCPUs (AMD EPYC).", "The learned potential PET-OMat, screening and relaxations of candidate slabs, 4 runs (at most 128 atoms): from 38 s (1 face) to 2.0 min (14 faces) on 16 vCPUs, summing to 4.8 min.", "r²SCAN single point, 11 runs: from 17 s (7 atoms, 245 k-points) to 2.9 min (7 atoms, 1,794 k-points) on 4 vCPUs, summing to 14 min.", "r²SCAN single point, 26 runs: from 18 s (28 atoms, 15 k-points, cell with vacuum) to 5.3 min (42 atoms, 78 k-points, cell with vacuum) on 16 vCPUs, summing to 56 min.", "r²SCAN relaxation in a fixed cell, 15 runs (cell with vacuum): from 23 s (28 atoms, 15 k-points, 6 steps) to 6.8 min (84 atoms, 25 k-points, 5 steps) on 16 vCPUs, summing to 37 min.", "HSE06 single point with band energies (7 atoms, 108 k-points, bands at 5 k-points): 21 s on 16 vCPUs (AMD EPYC).", "r²SCAN single point with band energies, 2 runs (7 atoms, bands at 1 k-point): 7 s (108 k-points) and 10 s (196 k-points) on 4 vCPUs (AMD EPYC).", "HSE06 single point, 5 runs (cell with vacuum): from 2.4 min (28 atoms, 15 k-points) to 9.1 min (56 atoms, 9 k-points) on 16 vCPUs, summing to 21 min.", "Together these used 33 vCPU-hours.", "These runs were for 6 cuts of its faces together."]}}